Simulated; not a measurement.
{"formula": "La2SbSe", "space_group": "P4/mmm", "property": "relaxed structure and formation energy", "method": {"name": "r²SCAN+rVV10", "program": "dft"}, "notes": ["A learned potential took the relaxation's first steps, and DFT finished it. No distortion of lower symmetry was looked for, except any that an order of spins or orbitals brings, so the crystal may be unstable against one.", "The values with spin–orbit coupling rest on a further run, with no atom moved. All the others leave it out.", "The hull is built from a list of measured and predicted phases of these elements, in the same method. Most of those were relaxed by a learned potential and then loosely by DFT, which in a few left the potential's cell as it was.", "The states at the Fermi level are averaged over about 0.1 eV.", "A label such as La1 counts that element's sites, in the structure's order.", "The formation energy is relative to double hcp La, rhombohedral Sb and trigonal Se."], "caution": "Some of these results are doubtful; see the notes after them.", "values": {"formation_energy_eV_per_atom": -1.888, "energy_above_hull_meV_per_atom": 18, "cohesive_energy_eV_per_atom": 5.38, "band_gap_eV": 0.0, "states_at_fermi_level_per_eV_per_atom": 0.41, "unenhanced_sommerfeld_coefficient_mJ_per_K2_per_mol_of_atoms": 0.97, "density_g_per_cm3": 6.29, "volume_Å3_per_atom": 31.6, "magnetic_order": "none", "formation_energy_with_spin_orbit_eV_per_atom": -1.89, "band_gap_with_spin_orbit_eV": 0.0, "states_at_fermi_level_with_spin_orbit_per_eV_per_atom": 0.41, "dimensions_of_bonding": 3, "is_polar": false, "nearest_neighbours_Å": {"La–Sb": 3.16, "La–Se": 3.16}, "neighbours": {"La1": "2 Sb at 3.16 Å and 4 Se at 3.16 Å", "La2": "2 Se at 3.16 Å and 4 Sb at 3.16 Å", "Sb": "6 La at 3.16 Å [octahedron]", "Se": "6 La at 3.16 Å [SeLa₆ octahedron]"}, "lowest_mixture_of_other_formulas": [{"formula": "La3Sb2Se", "space_group": "Fddd", "share_of_atoms": 0.75, "formation_energy_eV_per_atom": -1.783, "structure_is_from": "Alexandria"}, {"formula": "LaSe", "space_group": "Fm-3m", "share_of_atoms": 0.25, "formation_energy_eV_per_atom": -2.274, "structure_is_from": "the Materials Project"}], "energy_above_that_mixture_meV_per_atom": 18}, "structure": {"cell": {"a": 4.473, "c": 6.318}, "sites": [["La", "1a", 0, 0, 0], ["La", "1d", 0.5, 0.5, 0.5], ["Sb", "1b", 0, 0, 0.5], ["Se", "1c", 0.5, 0.5, 0]], "relaxed_in": "r²SCAN+rVV10", "before_relaxation": {"source": "a calculated one, made by putting other elements into a structure from the Materials Project or the Crystallography Open Database and relaxing it with the learned potential PET-OMat", "space_group": "P4/mmm", "cell": {"a": 4.486, "c": 6.333}, "sites": [["La", "1a", 0, 0, 0], ["La", "1d", 0.5, 0.5, 0.5], ["Sb", "1b", 0, 0, 0.5], ["Se", "1c", 0.5, 0.5, 0]]}}, "notes_on_the_results": {"notes": ["Through its 4 Se, La1 shares edges with 4 La, and corners with 12 La (La–Se–La 90 to 180°). Through its 2 Se, La2 shares corners with 10 La (La–Se–La 90 to 180°). That count leaves out Sb.", "Another structure of this formula, one from Alexandria in space group R-3m, lies 15 meV per atom below the crystal. That structure has a formation energy of −1.903 eV per atom and 31.4 Å³ per atom, and is listed with 4 atoms in its primitive cell. On its own mesh of k-points, that structure's gap is zero in r²SCAN+rVV10.", "No lower state came from starting with parallel spins."], "on_the_method": {"known_error": "On compounds with a large volume per atom in our tests, it missed measured formation enthalpies by 0.06 eV per atom and volumes by 1.7% on average. Its competing phases and elements may have used any of our builds. Put on one zero, their energies agreed within 0.13 meV per atom in nine of ten, but about one magnetic run in fifty ended in another state."}}, "run_times": {"relaxation_and_ground_state": ["r²SCAN+rVV10 single point, 4 runs (4 atoms): from 10 s (72 k-points, spin-polarised) to 19 s (256 k-points, spin-polarised, light settings) on 4 vCPUs (Intel Xeon), summing to 57 s.", "r²SCAN+rVV10 relaxation (4 atoms, 294 k-points, 3 steps): 13 s on 4 vCPUs (Intel Xeon).", "r²SCAN+rVV10 relaxation (4 atoms, 1,694 k-points, 4 steps): 39 s on 16 vCPUs (Intel Xeon).", "r²SCAN+rVV10 single point with band energies (4 atoms, 392 k-points, bands at 186 k-points): 13 s on 4 vCPUs (Intel Xeon).", "r²SCAN+rVV10 single point with density of states (4 atoms, 1,521 k-points): 39 s on 4 vCPUs (Intel Xeon).", "r²SCAN+rVV10+SOC single point with density of states (4 atoms, 1,521 k-points): 33 s on 16 vCPUs (Intel Xeon).", "Together these used 27 vCPU-minutes."]}}